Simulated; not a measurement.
{"formula": "CoSi", "space_group": "P2_13", "property": "dilute substitutional solute", "of": {"solute": "Ni"}, "method": {"name": "r²SCAN supercell, relaxed in a fixed cell and corrected for its strain", "program": "dft", "known_error": "In pure non-magnetic metals, plain r²SCAN missed 22 measured heats of solution by 0.13 eV on average and up to 0.5, 32 changes of volume by 0.6 Å³ and up to 3.8, with transition metals' the worst, and 18 bindings with a vacancy by 0.07 eV and up to 0.2, and all three heats at saturation were 0.3 to 0.7 eV too high; no compound was checked."}, "notes": ["One atom of Ni took the place of one of Co or Si in a supercell of 72 atoms that repeats every 9.8 Å, and the atoms were relaxed in the fixed cell. Each of two unlike sites was calculated.", "No site between the atoms was calculated. Each relaxation kept its starting symmetry, so a lower form with less would have been missed. Zero-point motion and the entropy of vibrations are left out."], "caution": "The crystal's structure or ground state is in some doubt; see the notes after the results.", "values": {"replaces": "Co", "heat_of_solution_from_its_element_eV": -0.81, "chemical_potential_of_the_replaced_atom_for_that_heat_from_its_element_eV": -0.71, "heat_of_solution_at_saturation_eV": -0.11, "change_of_volume_Å3_per_solute_atom": 0.7}, "structure": {"cell": {"a": 4.383}, "sites": [["Co", "4a", 0.1043, 0.1043, 0.1043], ["Si", "4a", 0.4064, 0.4064, 0.4064]], "relaxed_in": "r²SCAN", "starting_structure": "a measured one from the Crystallography Open Database"}, "ground_state": {"method": "r²SCAN", "program": "dft", "energy_above_hull_meV_per_atom": 0, "magnetic_order": "none"}, "notes_on_the_results": {"notes": ["Its heat of solution on Co is −0.81 eV, counted from ferromagnetic fcc Ni (space group Fm-3m), so dissolving it gives off heat. That is for the growth of the host that favours the solute most, with a chemical potential, counted from the element at 0 K, of −0.71 eV for Co, in equilibrium with solid CoSi₂ from the Materials Project. It would be 0.70 eV on Si, in the growth that favours each. At saturation the heat on Co is −0.11 eV, with chemical potentials, counted from the elements at 0 K, of −0.64 eV for Ni and −0.64 eV for Co, in equilibrium with solid NiSi from the Materials Project. With little or no cost even then, it may dissolve far beyond the dilute limit, or form a compound that isn't listed.", "Relaxing moves the nearest atoms: 7 Si by 0.03 Å outwards on average; 6 Co by 0.02 Å inwards on average. By the cell's stress and the host's bulk modulus, each atom of Ni would swell the crystal by 0.7 Å³, or 6% of a mean atom's volume. The Ni has next to no moment.", "The remaining notes are on the crystal's structure and ground state.", "Learned potentials relaxed some other structures of this formula and put them higher, and DFT didn't calculate them, so one may still be lower."]}, "run_times": {"this_property": ["Choice of a supercell: 2 s on 16 vCPUs (AMD EPYC).", "r²SCAN single point, 3 runs (8 atoms, 1,944 k-points): 4 s each on one H100 GPU, summing to 11 s.", "r²SCAN single point, 3 runs (72 atoms): from 2.1 min (3×3×3 k-mesh, spin-polarised) to 6.7 min (6×6×6 k-mesh) on 16 vCPUs, summing to 12 min.", "r²SCAN single point (72 atoms, 6×6×6 k-mesh, spin-polarised): 25 min on 32 vCPUs (Intel Xeon).", "r²SCAN relaxation in a fixed cell, 5 runs (72 atoms, 3×3×3 k-mesh): from 70 s (4 steps) to 4.1 min (spin-polarised, 5 steps) on 16 vCPUs (AMD EPYC), summing to 10 min.", "Together these used 19 vCPU-hours and 11 s of an H100.", "Its runs, timed or not, include those on the perfect crystal, but not any shared ones behind its elements' energies and its competing phases."]}}